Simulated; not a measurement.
{"formula": "V3Pd", "space_group": "Pm-3n", "property": "vacancy", "of": {"defect": "Pd vacancy", "charge": 0}, "method": {"name": "r²SCAN supercell, relaxed in a fixed cell", "program": "dft", "known_error": "In 25 pure metals the vacancy's energy was 0.3 eV from the measured one on average and up to 1.1 eV off; no alloy or metallic compound was checked, and of magnetic compounds only two oxides, whose O vacancies were 0.3 and 0.9 eV too high."}, "notes": ["The remaining notes are on the crystal's structure and ground state.", "r²SCAN can give a metal moments that are too large, or that the real one lacks, and can choose the wrong order."], "caution": "The crystal's structure or ground state is in some doubt; see the notes after the results.", "structure": {"cell": {"a": 4.799}, "sites": [["V", "6c", 0.25, 0, 0.5], ["Pd", "2a", 0, 0, 0]], "relaxed_in": "r²SCAN", "starting_structure": "a measured one from the Crystallography Open Database"}, "values": {"formation_energy_with_its_atom_put_in_its_element_eV": null, "element_as": null, "change_of_net_moment_muB": null}, "ground_state": {"method": "r²SCAN", "program": "dft", "energy_above_hull_meV_per_atom": 4, "magnetic_order": "antiferromagnetic"}, "notes_on_the_results": {"notes": ["Its energy isn't settled. It changes the moments of atoms over 5.5 Å away by up to 0.7 μB, so the supercell has left the crystal's magnetic state. In a supercell of 64 atoms that repeats every 9.6 Å, the calculation gave 3.09 eV for the vacancy, against fcc Pd (space group Fm-3m, ferromagnetic in r²SCAN, unlike the real metal; the moments lower it by about 10 meV per atom). The cell's net moment changed by 1.87 μB. A lone vacancy's energy in this crystal may be very different, so nothing here counts as a value. A learned potential (PET-OMat) gave DFT its first guess.", "The remaining notes are on the crystal's structure and ground state.", "Learned potentials relaxed some other structures of this formula and put them higher, and DFT didn't calculate them, so one may still be lower."]}, "run_times": {"this_property": ["The learned potential PET-OMat, relaxations of a supercell with a vacancy (63 atoms, 1 defect position): 29 s on 16 vCPUs (Intel Xeon).", "r²SCAN relaxation in a fixed cell, 3 runs (16 k-points, spin-polarised): from 4.0 min (63 atoms, 5 steps) to 8.7 min (63 atoms, 6 steps) on 16 vCPUs (AMD EPYC), summing to 21 min.", "r²SCAN single point, 2 runs (spin-polarised): 93 s (8 atoms, 1,440 k-points) and 5.5 min (63 atoms, 16 k-points) on 16 vCPUs (AMD EPYC).", "r²SCAN single point (8 atoms, 128 k-points, spin-polarised): 14 s on 4 vCPUs (AMD EPYC).", "r²SCAN single point (63 atoms, 180 k-points, spin-polarised): 16 min on 32 vCPUs (AMD EPYC).", "Together these used 16 vCPU-hours.", "Its runs, timed or not, include those on the perfect crystal, but not any shared ones behind its element's energy."]}}